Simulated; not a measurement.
{"formula": "MoPt3", "space_group": "I4/mmm", "property": "optical response and colour of a metal", "method": {"name": "r²SCAN", "program": "dft", "known_error": "In our tests on 21 metals, its reflectance near 633 nm missed the measured one by 4 percentage points in the median, but by 19 to 28 in copper, TiN and AuAl₂, and in an earlier test by 38 in VN."}, "notes": ["The spectrum is that of independent particles, without local fields or spin–orbit coupling. The free electrons' damping isn't calculated, but taken as 0.1 eV. The transitions between bands are smeared by 0.1 eV, and their lifetimes, which would smooth peaks and dips, are left out.", "A reflectance is a flat surface's at normal incidence, and the colour is that of its mirror reflection in daylight. They and ε are means over polarisations. The film is free-standing and has that mean ε, and the sunlight is AM1.5G. The sphere is far smaller than the wavelength, and a value for a range is a mean over photon energy.", "These are the figures of the magnetic order that is given, and can change much with that order. The plasma energy and colour can be far off if the moments are false.", "The lowest plasmon is taken as the first energy at which ε₁ rises through zero with an ε₂ under 2, or under 5 if that zero is sharp."], "caution": "The crystal's structure or ground state is in some doubt; see the notes after the results.", "structure": {"cell": {"a": 3.891, "c": 8.02}, "sites": [["Mo", "2a", 0, 0, 0], ["Pt", "2b", 0, 0, 0.5], ["Pt", "4d", 0, 0.5, 0.25]], "relaxed_in": "r²SCAN", "starting_structure": "a calculated one from the Alexandria database"}, "values": {"unscreened_plasma_energy_of_free_electrons_eV": 5.54, "least_unscreened_plasma_energy_over_polarisations_eV": 4.06, "polarisation_of_plasmon_and_onset": "across c", "lowest_plasmon_eV": null, "interband_onset_eV": null, "reflectance_percent": {"450 nm": 65, "550 nm": 68, "633 nm": 66, "650 nm": 65}, "permittivity_at_633_nm": {"ε1": 9.6, "ε2": 52}, "interband_ε2": {"0.5 eV": 42, "0.75 eV": 43, "1 eV": 50, "1.25 eV": 39, "1.5 eV": 37, "2 eV": 51, "3 eV": 32, "5 eV": 6.6}, "colour_CIELAB": {"L*": 86, "a*": -2, "b*": 1, "C*": 2}, "sunlight_absorbed_by_an_opaque_piece_percent": 34, "daylight_through_a_10_nm_film_percent": 8, "width_of_hyperbolic_range_eV": 0.0, "absorption_of_a_small_sphere_in_water_um2_per_um3": {"400 to 700 nm": 6.8, "700 to 1350 nm": 2.9}, "mean_interband_ε2_from_800_to_2500_nm": 43}, "ground_state": {"method": "r²SCAN", "program": "dft", "energy_above_hull_meV_per_atom": 34, "magnetic_order": "ferromagnetic"}, "notes_on_the_results": {"notes": ["The free electrons' plasma energy is 5.54 eV (6.1 across c and 4.1 along c). The plasmon is given for light polarised across c, where the crystal conducts best. That polarisation's ε₁ first rises through zero at 1.32 eV, but with an ε₂ of 40 that is too damped to count as a plasmon. That polarisation has no plasmon up to 24 eV.", "Up to 8 eV, the mean ε₂ of the transitions between bands has local peaks of 52 at 0.9 eV and 50 at 2.0 eV. For light polarised across c, the ε₂ of the transitions between bands is already over 1 at 0.3 eV, the lowest energy that is looked at, so no onset is given.", "At 633 nm, depending on the polarisation, it reflects 65% across c and 68% along c, a contrast of 3 points.", "The absorption of a small sphere of it in water has no strong, clear peak between 0.5 and 5 eV, but rises to 66 μm² per μm³ by 5 eV. The sphere's plasmon needs ε₁ near −3.5 and a small ε₂.", "From 0.55 eV to 1.31 eV, ε₁ is negative for one polarisation and positive for another, and that is the widest of several such stretches. But to count as hyperbolic it has to be larger in size than ε₂ in both, and no such range is 0.05 eV wide. Within that stretch it comes nearest at 0.66 eV, where ε is −36 + 61i across c and 19 + 32i along c.", "The remaining notes are on the crystal's structure and ground state.", "Another structure of this formula, one built by analogy with a form of MoNi₃, in space group Pmmn, lies 16 meV per atom below the crystal.", "DFT often gives a metal weak moments that the real one lacks, so this one's may not be real."]}, "run_times": {"this_property": ["r²SCAN single point with independent-particle optics (4 atoms, 3,456 k-points, 76 bands, k·p interpolation between the k-points, spin-polarised): 2.4 min on 4 vCPUs (Intel Xeon)."]}}